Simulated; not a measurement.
{"formula": "MgInGaF6", "space_group": "P312", "property": "electric field gradients and quadrupole couplings", "method": {"name": "r²SCAN", "program": "dft", "known_error": "In our tests on 74 crystals, 83 quadrupole couplings of various elements lay typically 10% from the measured ones, and within 25% four times in five, though small ones can be far off."}, "notes": ["The gradients are for atoms at rest. Vzz is the tensor's principal value of largest size. A coupling is the size of eQVzz/h, for the isotope's tabulated quadrupole moment Q (Stone, IAEA, INDC(NDS)-0833, 2021).", "Spin–orbit coupling is left out, which can move the gradients at and beside In. In our tests it moved some heavy elements' by next to nothing, and Bi's in Bi₂Se₃ by over half.", "The remaining notes are on the crystal's structure and ground state.", "The gap of a halide in r²SCAN is typically 25 to 35% too narrow, by our tests."], "structure": {"cell": {"a": 5.213, "c": 5.99}, "sites": [["Mg", "1a", 0, 0, 0], ["In", "1d", "1/3", "2/3", 0.5], ["Ga", "1e", "2/3", "1/3", 0], ["F", "6l", 0.3464, 0.0515, 0.823]], "relaxed_in": "r²SCAN", "starting_structure": "a calculated one from the Alexandria database"}, "values": {"sites": {"Mg": {"Vzz_1e21_V_per_m2": 0.55, "asymmetry": 0.0, "isotope": "25Mg", "quadrupole_coupling_size_MHz": 2.65, "highest_NQR_line_MHz": 0.796}, "In": {"Vzz_1e21_V_per_m2": -2.78, "asymmetry": 0.0, "isotope": "115In", "quadrupole_coupling_size_MHz": 51.9, "highest_NQR_line_MHz": 8.65}, "Ga": {"Vzz_1e21_V_per_m2": 0.96, "asymmetry": 0.0, "Vzz_axis": "along c", "isotope": "69Ga", "quadrupole_coupling_size_MHz": 3.96, "highest_NQR_line_MHz": 1.98}, "F": {"Vzz_1e21_V_per_m2": 7.74, "asymmetry": 0.52}}}, "ground_state": {"method": "r²SCAN", "program": "dft", "energy_above_hull_meV_per_atom": 34, "magnetic_order": "none"}, "notes_on_the_results": {"notes": ["By Löwdin's projections, Ga's p orbital along the axis of Vzz holds 0.37 electrons, and the two across it 0.39 each on average. These counts move charge from anions to cations, so they compare only between sites with like neighbours, and to about 0.03 electron. In our tests an imbalance of under 0.2 electron followed the gradient poorly."]}, "run_times": {"this_property": ["r²SCAN single point with electric field gradients (9 atoms, 7×7×7 k-mesh): 9 s on 4 vCPUs (AMD EPYC).", "r²SCAN single point (9 atoms, 7×7×7 k-mesh): 12 s on 4 vCPUs (AMD EPYC).", "Together these used 84 vCPU-seconds."]}}